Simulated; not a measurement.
{"formula": "SrAg4Al6", "space_group": "P-6m2", "property": "plasma frequency and Fermi velocity", "method": {"name": "r²SCAN", "program": "The DFT code and BoltzTraP2 26.3.1", "known_error": "In our tests on 28 metals, its plasma frequencies missed the measured ones by 13% in the median and were mostly too high, most of all in the magnets Fe and FeSn, at 1.7 and 2.6 times the measured."}, "notes": ["BoltzTraP2 interpolated the bands from 96 irreducible k-points. The sums over the Fermi surface are at 300 K, without spin–orbit coupling. The plasma frequency is Drude's, unscreened. All electrons are taken to have one mean free path λ, which isn't calculated. Correlations that make electrons heavier are left out."], "values": {"plasma_frequency_eV": 4.38, "rms_fermi_velocity_1e5_m_per_s": 7.35, "resistivity_times_mean_free_path_1e-16_ohm_m2": 21.7, "lowest_plasma_frequency_eV": 3.66, "highest_plasma_frequency_eV": 5.54, "resistivity_times_mean_free_path_along_best_axis_1e-16_ohm_m2": 14.2, "resistivity_times_mean_free_path_along_worst_axis_1e-16_ohm_m2": 29.6}, "structure": {"cell": {"a": 7.466, "c": 4.277}, "sites": [["Sr", "1a", 0, 0, 0], ["Ag", "1c", "1/3", "2/3", 0], ["Ag", "3k", 0.7972, 0.2028, 0.5], ["Al", "3j", 0.5369, 0.4631, 0], ["Al", "3k", 0.2054, 0.7946, 0.5]], "relaxed_in": "r²SCAN", "starting_structure": "a calculated one from the Alexandria database"}, "ground_state": {"method": "r²SCAN", "program": "dft", "energy_above_hull_meV_per_atom": 17, "magnetic_order": "none"}, "notes_on_the_results": {"notes": ["The plasma frequency is 3.66 eV in the ab plane and 5.54 along c, with a root mean square of 4.38. On their own k-mesh, these sums have 0.25 states per eV and atom at the Fermi level.", "The resistivity times λ is 29.6 × 10⁻¹⁶ Ω m² in the ab plane and 14.2 along c, with a harmonic mean of 21.7."]}, "run_times": {"this_property": ["r²SCAN single point with band energies (11 atoms, 243 k-points, bands at 48 k-points): 24 s on 4 vCPUs (AMD EPYC).", "r²SCAN single point with band energies, 2 runs (11 atoms, 243 k-points): 10 s (bands at 96 k-points) and 24 s (bands at 320 k-points) on 16 vCPUs (AMD EPYC).", "BoltzTraP2, band interpolation and Boltzmann transport, 2 runs (11 atoms, 6 bands): 11 s (48 irreducible k-points) and 12 s (96 irreducible k-points) on 4 vCPUs (AMD EPYC).", "Together these used 12 vCPU-minutes."]}}